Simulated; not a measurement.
{"material": "amorphous SiO₂/largely crystalline HfO₂ with an oxide layer of 75% Gd and 25% Lu", "family": "dipole layers between amorphous silica and largely crystalline hafnia", "design": {"dopant": "Gd", "codopant": "Lu", "share": 25}, "added_cations_1e14_per_cm2": {"Gd": 5.44, "Lu": 1.81}, "method": "Learned potentials made this structure. NEP89 quenched the two films, and PET-MAD relaxed them, and then, with every mass set to 25 u, melted the middle of the stack at 5000 K, held it at 3200 K for 4.5 ps, cooled it to 1400 K in 9 ps and then to 100 K, and relaxed it. r²SCAN in VASP at 420 eV (PAW, Γ point, dipole correction) then relaxed it for up to 12 steps, towards 0.12 eV/Å. Atoms tagged 0 stayed where the potentials put them, and those tagged 2 moved as one body. A threshold shift is the vacuum step of a blank, which is the same stack with a layer of HfO₂, less this stack's. The learned potential is poor for open 4f shells, so it melted Y in place of Gd, and only the DFT relaxation tells the two apart. There Gd is trivalent, with its 4f electrons held in the core, so their levels are left out of the gap. Our DFT code has no PAW file of Eu, Gd or Yb with 4f in the core, so VASP calculated these cells. The undoped ones are our DFT code's.", "check_against_measurements": "This method missed its check: for six elements, differences between mean shifts were 0.32 V off, where 0.25 was allowed and predicting no change gives 0.44. That supports a large change's direction, and not its size. The other quantities are unchecked. Measured with Gd alone, in other stacks: about −0.35 V from a cap of unknown dose, though +0.11 V without the gate's silicon overlayer (Caraveo-Frescas et al., Applied Physics Letters, 2012). No measured shift was compared for Lu.", "limits": "There is no silicon channel, gate metal or fixed charge, and the layer was put at the interface by hand. The potentials have no explicit long-range electrostatics. PET-MAD's energies favour large dipoles more than r²SCAN's do, so it probably exaggerates differences between layers. The slab's free faces can set its gap. The melt's height is fixed by an assumed volume for each oxide, which the added thickness mostly repeats.", "note": "This is one small glass. Its step scatters from glass to glass by 0.6 to 1.2 V, depending on the layer, so only the mean of many is a prediction. A state's shares are of its weight inside VASP's PAW spheres, and another division would give other shares.", "zero_of_the_shifts": "The blank only adds HfO₂ to HfO₂, which should shift nothing, yet its vacuum step lies 0.26 ± 0.05 V from that of the stack with no layer, for an unknown cause. So the zero of these shifts is unsure by about that much, and those from the blank were mostly more negative than the measured ones.", "threshold_shift_of_all_cells_V": {"mean": -0.464, "standard_error": 0.085, "cells": 128, "mean_from_the_stack_with_no_layer": -0.2}, "r2SCAN": {"vacuum_step_hafnia_less_silica_eV": -0.294, "slab_gap_eV": 4.091, "highest_filled_state_shares": {"O": 0.95, "Si": 0.0, "Hf": 0.05, "Gd": 0.0, "Lu": 0.0}, "lowest_empty_state_shares": {"O": 0.34, "Si": 0.23, "Hf": 0.14, "Gd": 0.25, "Lu": 0.04}, "threshold_shift_V": -0.473, "largest_force_left_eV_per_angstrom": 0.35, "dopants": {"Gd": {"effective_coordination_number": 5.24, "oxygen_bond_angstrom": 2.29, "share_of_its_oxygens_on_Si": 0.52, "share_of_its_oxygens_on_Hf": 0.6}, "Lu": {"effective_coordination_number": 6.34, "oxygen_bond_angstrom": 2.269, "share_of_its_oxygens_on_Si": 0.43, "share_of_its_oxygens_on_Hf": 0.71}}, "Si_O_Si_bridges": 39, "oxygens_on_one_Si": 18, "O_O_bonds": 0}, "structure_from_the_learned_potentials": {"cell_angstrom": [10.5, 10.5, 29.0], "elements": "O Si Si O O Si Si O O Si O O O O O O Si Si O O O O O Si O O O O O Si O O Si Si Si O O O O O Si O Si O O Si O Si O O O O O O Si Si Si O Si O Si O O O O O Si Si Si O O O O O Hf O O O O O Hf O Hf O Hf O O O O Hf O O O O O Hf O Hf Hf O Hf O O Hf Hf O O O O Hf O O Hf O O Hf Hf O Hf Hf O Hf Hf O O O Hf O O O O Hf O Hf O O Hf Hf O O O O O O Gd Lu O O Gd Lu O O Gd O O Gd O O Gd O O O O Gd", "tags": "10001001011011011111001100001111101001110010110010011001110010110010011122221221212122121122222112222121121211221221121211111121211221122211111111111111111111111111", "positions_angstrom": [[10.107, 1.781, 12.15], [0.858, 0.258, 6.46], [0.683, 7.931, 6.112], [0.767, 7.976, 7.743], [6.277, 7.38, 17.762], [5.648, 7.048, 6.367], [1.409, 3.101, 6.526], [4.63, 4.973, 12.426], [6.904, 7.275, 5.315], [8.964, 2.85, 12.05], [9.169, 4.069, 13.109], [8.52, 2.298, 7.988], [4.493, 9.708, 17.551], [8.857, 3.294, 10.475], [2.857, 6.079, 7.832], [7.456, 2.232, 12.376], [0.84, 7.04, 14.085], [5.441, 1.868, 16.069], [5.516, 0.582, 12.002], [1.767, 8.651, 10.119], [10.346, 3.455, 6.267], [1.143, 9.414, 5.578], [0.851, 0.099, 15.036], [9.335, 9.403, 10.985], [4.306, 6.373, 5.711], [8.108, 4.556, 6.766], [7.948, 8.412, 7.399], [8.141, 2.042, 5.515], [8.144, 10.331, 11.512], [7.813, 2.727, 9.374], [8.616, 7.912, 11.132], [3.985, 6.493, 10.268], [4.848, 6.394, 11.663], [8.178, 8.204, 5.779], [6.983, 0.947, 11.485], [1.36, 10.481, 7.983], [1.685, 6.778, 5.585], [2.535, 2.345, 10.827], [6.68, 8.771, 9.428], [1.317, 7.269, 12.51], [8.206, 0.493, 6.068], [6.148, 6.028, 7.515], [7.922, 7.203, 17.837], [6.993, 0.261, 7.163], [9.988, 7.963, 14.382], [1.578, 8.687, 11.754], [1.627, 2.932, 8.113], [8.802, 3.104, 6.591], [9.916, 9.563, 9.487], [5.395, 8.51, 7.096], [6.852, 3.969, 9.017], [3.924, 2.006, 16.716], [3.855, 3.975, 9.201], [9.749, 0.4, 6.583], [2.838, 5.842, 6.238], [2.34, 3.318, 9.553], [7.402, 7.411, 10.095], [6.44, 6.692, 11.216], [6.639, 9.308, 7.832], [1.596, 1.596, 5.892], [10.136, 4.084, 14.449], [2.412, 4.269, 5.953], [4.56, 7.548, 12.759], [6.913, 1.502, 9.942], [9.667, 7.594, 5.589], [8.064, 9.692, 5.074], [3.165, 5.489, 9.306], [0.899, 9.18, 8.834], [7.376, 5.182, 8.084], [8.053, 6.288, 9.108], [1.754, 3.537, 17.869], [1.775, 4.85, 9.945], [4.566, 6.621, 22.115], [4.236, 8.37, 23.926], [3.088, 10.121, 23.5], [7.045, 4.871, 23.88], [5.598, 0.439, 15.337], [9.49, 8.374, 23.923], [7.088, 10.124, 21.92], [8.574, 0.224, 16.178], [0.424, 1.371, 22.394], [0.69, 6.264, 17.99], [5.681, 4.87, 22.401], [8.116, 3.142, 18.757], [3.091, 3.12, 23.498], [1.793, 4.876, 23.876], [0.661, 1.603, 20.313], [7.094, 6.615, 21.918], [4.528, 8.413, 15.406], [7.52, 9.354, 19.928], [4.564, 3.121, 22.107], [4.562, 10.123, 22.115], [9.815, 6.624, 22.11], [1.792, 1.371, 23.866], [9.489, 4.876, 23.926], [0.778, 10.224, 19.501], [5.746, 4.395, 17.693], [8.344, 6.621, 23.503], [5.679, 1.373, 22.405], [9.487, 1.367, 23.922], [8.342, 3.122, 23.508], [4.094, 2.903, 19.17], [1.838, 3.125, 21.914], [2.094, 3.01, 19.836], [4.83, 6.732, 19.229], [7.094, 3.121, 21.922], [2.525, 0.805, 18.913], [9.814, 3.125, 22.118], [10.205, 2.036, 17.486], [10.006, 9.434, 15.953], [9.808, 10.121, 22.105], [7.048, 8.37, 23.872], [8.424, 1.248, 17.916], [1.838, 10.118, 21.913], [1.843, 6.62, 21.913], [6.243, 3.318, 19.495], [1.564, 6.561, 19.692], [4.233, 1.375, 23.926], [6.212, 9.176, 16.332], [3.091, 6.62, 23.501], [3.414, 4.442, 15.506], [4.526, 0.857, 18.64], [3.653, 4.374, 17.429], [6.96, 10.043, 18.208], [0.648, 4.621, 20.146], [0.62, 8.391, 20.272], [0.429, 4.875, 22.399], [6.605, 5.968, 14.913], [1.795, 8.373, 23.87], [9.129, 4.136, 15.749], [3.114, 7.846, 19.212], [8.342, 10.12, 23.502], [7.045, 1.375, 23.881], [7.132, 4.581, 16.18], [5.773, 8.327, 20.254], [4.235, 4.867, 23.921], [0.428, 8.374, 22.395], [5.677, 8.372, 22.402], [8.276, 5.644, 17.64], [5.84, 1.331, 20.184], [5.775, 5.086, 20.248], [9.214, 0.057, 19.35], [3.98, 6.387, 17.215], [0.127, 9.507, 11.972], [7.833, 7.339, 13.695], [10.081, 4.368, 18.104], [8.473, 7.779, 19.233], [3.19, 5.271, 19.442], [1.553, 1.858, 16.334], [4.612, 9.77, 13.566], [0.385, 5.513, 14.286], [3.412, 1.504, 13.612], [4.326, 2.676, 12.197], [6.141, 3.069, 15.26], [0.778, 9.486, 17.538], [1.338, 1.016, 13.054], [6.231, 1.79, 17.547], [2.619, 9.639, 12.498], [4.188, 6.265, 14.7], [2.057, 7.396, 15.062], [0.704, 2.886, 14.577], [6.786, 8.938, 14.273], [8.303, 8.101, 16.509], [2.854, 8.298, 17.01]]}, "structure_after_r2SCAN": {"cell_angstrom": [10.5, 10.5, 29.0], "elements": "O Si Si O O Si Si O O Si O O O O O O Si Si O O O O O Si O O O O O Si O O Si Si Si O O O O O Si O Si O O Si O Si O O O O O O Si Si Si O Si O Si O O O O O Si Si Si O O O O O Hf O O O O O Hf O Hf O Hf O O O O Hf O O O O O Hf O Hf Hf O Hf O O Hf Hf O O O O Hf O O Hf O O Hf Hf O Hf Hf O Hf Hf O O O Hf O O O O Hf O Hf O O Hf Hf O O O O O O Gd Lu O O Gd Lu O O Gd O O Gd O O Gd O O O O Gd", "tags": "10001001011011011111001100001111101001110010110010011001110010110010011122221221212122121122222112222121121211221221121211111121211221122211111111111111111111111111", "positions_angstrom": [[9.994, 1.713, 12.015], [0.858, 0.258, 6.46], [0.683, 7.931, 6.112], [0.767, 7.976, 7.743], [6.308, 7.479, 17.366], [5.648, 7.048, 6.367], [1.409, 3.101, 6.526], [4.693, 5.11, 12.36], [6.904, 7.275, 5.315], [8.93, 2.853, 11.926], [9.162, 4.127, 12.893], [8.52, 2.298, 7.988], [4.59, 9.825, 17.208], [8.859, 3.328, 10.38], [2.857, 6.079, 7.832], [7.403, 2.278, 12.259], [0.906, 7.057, 13.886], [5.488, 1.91, 15.622], [5.488, 0.642, 11.921], [1.83, 8.67, 10.044], [10.346, 3.455, 6.267], [1.143, 9.414, 5.578], [0.908, 0.189, 14.648], [9.355, 9.444, 10.954], [4.306, 6.373, 5.711], [8.108, 4.556, 6.766], [7.948, 8.412, 7.399], [8.141, 2.042, 5.515], [8.116, 10.315, 11.469], [7.794, 2.717, 9.339], [8.69, 7.925, 11.068], [4.102, 6.486, 10.11], [4.917, 6.472, 11.513], [8.178, 8.204, 5.779], [6.963, 0.939, 11.41], [1.36, 10.481, 7.983], [1.685, 6.778, 5.585], [2.578, 2.354, 10.863], [6.702, 8.779, 9.421], [1.367, 7.247, 12.312], [8.206, 0.493, 6.068], [6.148, 6.028, 7.515], [7.947, 7.266, 17.369], [6.993, 0.261, 7.163], [10.134, 8.068, 14.157], [1.623, 8.705, 11.66], [1.627, 2.932, 8.113], [8.802, 3.104, 6.591], [9.916, 9.591, 9.446], [5.395, 8.51, 7.096], [6.852, 3.969, 9.017], [4.049, 2.039, 16.406], [3.878, 3.938, 9.103], [9.749, 0.4, 6.583], [2.838, 5.842, 6.238], [2.394, 3.288, 9.561], [7.473, 7.425, 10.046], [6.525, 6.69, 11.151], [6.639, 9.308, 7.832], [1.596, 1.596, 5.892], [10.172, 4.106, 14.188], [2.412, 4.269, 5.953], [4.547, 7.676, 12.501], [6.942, 1.452, 9.86], [9.667, 7.594, 5.589], [8.064, 9.692, 5.074], [3.214, 5.448, 9.263], [0.899, 9.18, 8.834], [7.376, 5.182, 8.084], [8.102, 6.29, 9.063], [1.788, 3.655, 17.445], [1.854, 4.833, 9.966], [4.603, 6.797, 21.615], [4.273, 8.546, 23.426], [3.124, 10.297, 23.0], [7.081, 5.047, 23.38], [5.698, 0.473, 14.946], [9.526, 8.55, 23.423], [7.124, 10.3, 21.42], [8.608, 0.331, 15.738], [0.46, 1.547, 21.894], [0.728, 6.364, 17.533], [5.717, 5.046, 21.902], [8.196, 3.302, 18.268], [3.127, 3.296, 22.998], [1.829, 5.052, 23.376], [0.725, 1.788, 19.839], [7.13, 6.791, 21.418], [4.556, 8.518, 15.12], [7.613, 9.472, 19.462], [4.6, 3.297, 21.607], [4.599, 10.3, 21.616], [9.851, 6.8, 21.61], [1.828, 1.547, 23.366], [9.525, 5.052, 23.426], [0.819, 10.407, 19.061], [5.781, 4.469, 17.267], [8.38, 6.797, 23.003], [5.715, 1.549, 21.905], [9.523, 1.543, 23.422], [8.378, 3.298, 23.008], [4.158, 3.052, 18.751], [1.875, 3.301, 21.414], [2.163, 3.207, 19.399], [4.878, 6.878, 18.859], [7.13, 3.298, 21.422], [2.604, 0.902, 18.466], [9.851, 3.301, 21.618], [10.343, 2.022, 17.089], [10.092, 9.6, 15.574], [9.844, 10.297, 21.605], [7.084, 8.547, 23.372], [8.528, 1.373, 17.461], [1.875, 10.294, 21.413], [1.879, 6.796, 21.414], [6.333, 3.454, 19.069], [1.556, 6.702, 19.251], [4.269, 1.552, 23.426], [6.284, 9.267, 15.974], [3.127, 6.796, 23.001], [3.439, 4.439, 15.162], [4.567, 0.999, 18.209], [3.686, 4.494, 17.085], [7.041, 10.195, 17.773], [0.644, 4.786, 19.69], [0.65, 8.554, 19.79], [0.466, 5.051, 21.899], [6.7, 5.898, 14.671], [1.832, 8.549, 23.37], [9.176, 3.991, 15.487], [3.158, 7.932, 18.846], [8.378, 10.296, 23.002], [7.081, 1.551, 23.381], [7.18, 4.46, 15.854], [5.832, 8.491, 19.781], [4.271, 5.043, 23.421], [0.464, 8.551, 21.895], [5.713, 8.548, 21.902], [8.322, 5.718, 17.137], [5.923, 1.509, 19.702], [5.818, 5.228, 19.771], [9.26, 0.189, 18.926], [4.033, 6.465, 16.874], [0.183, 9.542, 11.88], [8.001, 7.331, 13.59], [10.154, 4.462, 17.675], [8.521, 7.887, 18.738], [3.162, 5.352, 19.065], [1.766, 1.911, 15.888], [4.625, 9.731, 13.322], [0.29, 5.598, 14.13], [3.402, 1.552, 13.727], [4.63, 2.832, 12.633], [5.962, 3.128, 14.65], [0.838, 9.62, 17.143], [1.466, 1.169, 12.635], [6.426, 1.99, 16.996], [2.669, 9.672, 12.364], [4.284, 6.329, 14.461], [2.167, 7.373, 14.798], [0.81, 2.986, 14.17], [6.76, 8.906, 13.933], [8.3, 8.177, 16.035], [2.886, 8.454, 16.676]]}, "run_times": ["melt and quench of 2 cells with the learned potential PET-MAD, 64 runs (164 atoms): 1,991 to 5,593 s each on 4 vCPUs (AMD EPYC, Intel Xeon).", "r²SCAN relaxation in VASP, 128 runs (164 atoms): 2,190 to 6,919 s each on 16 vCPUs (AMD EPYC, Intel Xeon).", "a step, with no result as it stopped with an error, 8 runs: 3,705 to 4,633 s each on 16 vCPUs (AMD EPYC, Intel Xeon)."]}